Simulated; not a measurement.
{"formula": "Pb2BiAuTe2S3", "space_group": "Pmmn", "property": "band gap", "method": {"name": "HSE06, without phonons or spin–orbit coupling, but for the values that name the coupling", "program": "dft", "known_error": "In our tests HSE06 closed several narrow gaps, of up to 0.3 eV, and an optical one of 0.75 eV. A zero can also be false where the real crystal has a lower symmetry."}, "notes": ["The calculation keeps the crystal's symmetry, so it could miss a gap that needs orbitals or charges to order, or atoms to pair."], "caution": "The crystal's structure or ground state is in some doubt; see the notes after the results.", "structure": {"origin_choice": 2, "cell": {"a": 4.087, "b": 12.363, "c": 9.434}, "sites": [["Pb", "4e", 0.25, 0.5783, 0.1841], ["Bi", "2a", 0.25, 0.25, 0.1401], ["Au", "2b", 0.25, 0.75, 0.5062], ["Te", "4e", 0.25, 0.1093, 0.4888], ["S", "2a", 0.25, 0.25, 0.8635], ["S", "4e", 0.25, 0.5919, 0.8871]], "relaxed_in": "r²SCAN+rVV10", "starting_structure": "a measured one from the Crystallography Open Database"}, "values": {"band_gap_eV": 0.0, "band_gap_with_spin_orbit_eV": 0.0}, "ground_state": {"method": "r²SCAN+rVV10", "program": "dft", "energy_above_hull_meV_per_atom": 0, "band_gap_eV": 0.0, "band_gap_with_spin_orbit_eV": 0.0, "magnetic_order": "none"}, "notes_on_the_results": {"notes": ["When HSE06 is made self-consistent with spin–orbit coupling, there is still no gap.", "The remaining notes are on the crystal's structure and ground state.", "Learned potentials relaxed some other structures of this formula and put them higher, and DFT didn't calculate them, so one may still be lower."]}, "run_times": {"this_property": ["HSE06 single point with band energies (18 atoms, 63 k-points, bands at 5 k-points): 4.3 min on 32 vCPUs (AMD EPYC).", "r²SCAN+SOC single point with band energies (18 atoms, 60 k-points, with a search for the band edges over many further k-points): 59 s on 16 vCPUs (AMD EPYC).", "HSE06+SOC single point with band energies (18 atoms, 63 k-points, bands at 5 k-points): 5.5 h on 8 vCPUs (AMD EPYC).", "r²SCAN single point (18 atoms, 20 k-points): 19 s on 4 vCPUs (AMD EPYC).", "r²SCAN single point (18 atoms, 192 k-points): 17 s on 16 vCPUs (AMD EPYC).", "r²SCAN single point with band energies (18 atoms, 120 k-points, bands at 117 k-points): 30 s on 16 vCPUs (AMD EPYC).", "Together these used 46 vCPU-hours."]}}